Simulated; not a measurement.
{"formula": "C12H12MnN10O2", "space_group": "P2_1/c", "property": "band gap", "method": {"name": "HSE06, without phonons or spin–orbit coupling", "program": "dft", "known_error": "In our tests on eight chalcogenides of divalent manganese, HSE06 missed the measured gap by 0.3 eV on average, and was about 1 eV too narrow in the one oxide."}, "notes": ["HSE06's band edges were sought on its k-mesh, at points where the ground state's bands lie at or near their edges, and where its own levels pointed to a narrower gap. So a place that symmetry doesn't fix is usually taken from those bands, and is only rough.", "Excitations within a partly filled d shell can absorb light far below this gap.", "Coordinates of k are in the reciprocal axes of the conventional cell.", "The remaining notes are on the crystal's structure and ground state.", "r²SCAN+rVV10 can choose the wrong magnetic order, or give one to a crystal that really has none."], "caution": "The crystal's structure or ground state is in some doubt; see the notes after the results.", "values": {"band_gap_eV": 3.17, "gap_type": "direct", "valence_top_at": "near k = (0, 0.11, 0.33)", "conduction_bottom_at": "near k = (0, 0.11, 0.33)", "least_direct_gap_eV": 3.17}, "structure": {"cell": {"a": 7.888, "b": 12.92, "c": 7.299, "beta": 99.93}, "sites": [["Mn", "2a", 0, 0, 0], ["C", "4e", 0.0704, 0.2245, 0.9512], ["C", "4e", 0.2168, 0.1773, 0.8858], ["C", "4e", 0.3377, 0.023, 0.8145], ["C", "4e", 0.3476, 0.2343, 0.8282], ["C", "4e", 0.4709, 0.0741, 0.7507], ["C", "4e", 0.477, 0.1816, 0.7601], ["O", "4e", 0.1489, 0.0112, 0.284], ["N", "4e", 0.0358, 0.1752, 0.4627], ["N", "4e", 0.0534, 0.6674, 0.4928], ["N", "4e", 0.113, 0.6716, 0.9731], ["N", "4e", 0.1665, 0.7346, 0.4457], ["N", "4e", 0.214, 0.0731, 0.882], ["H", "4e", 0.1097, 0.0681, 0.3585], ["H", "4e", 0.1469, 0.5527, 0.858], ["H", "4e", 0.3285, 0.5609, 0.3131], ["H", "4e", 0.3456, 0.1819, 0.3354], ["H", "4e", 0.419, 0.7234, 0.7864], ["H", "4e", 0.4297, 0.5303, 0.8003]], "relaxed_in": "r²SCAN+rVV10", "starting_structure": "a measured one from the Crystallography Open Database"}, "ground_state": {"method": "r²SCAN+rVV10", "program": "dft", "energy_above_hull_meV_per_atom": 231, "band_gap_eV": 1.52, "magnetic_order": "antiferromagnetic", "kind_of_order_is_decided_in_this_method": false}, "notes_on_the_results": {"notes": ["The valence bands are as high at the zone-boundary point k = (0, 0, 0.5), to within 0.01 eV.", "The remaining notes are on the crystal's structure and ground state.", "The magnetic order is undecided, since the lowest states are too close to rank with confidence. The spins lie 7.3 Å or more apart and hardly couple, so they would be paramagnetic at all but the lowest temperatures."]}, "run_times": {"this_property": ["HSE06 single point with band energies (74 atoms, 12 k-points, bands at 9 k-points, spin-polarised): 2.5 min on 32 vCPUs (Intel Xeon)."]}}